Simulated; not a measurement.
{"formula": "Sr8MgGa2", "space_group": "C2/m", "property": "Bader charges", "method": {"name": "r²SCAN, with Bader's analysis of the density", "program": "our DFT code", "known_error": "In our tests on over 100 crystals, our DFT code's and VASP's mean charges of an element differed by 0.01 e in the median, and by about 0.3 e at most, in perchlorates, where our DFT code's match a calculation with all the electrons."}, "notes": ["A Bader charge is not an oxidation state: in a salt it's usually smaller, and in an alloy it also counts how the atoms share the space.", "Our own script averages the atoms' charges, and gives any maximum of the density on a bond between two like atoms of a non-metal or metalloid to those atoms."], "caution": "Some of these results are doubtful; see the notes after them.", "structure": {"cell": {"a": 10.231, "b": 15.111, "c": 6.267, "beta": 103.73}, "sites": [["Sr", "4g", 0, 0.2456, 0], ["Sr", "4i", 0.3777, 0, 0.2071], ["Sr", "8j", 0.194, 0.1338, 0.5869], ["Mg", "2a", 0, 0, 0], ["Ga", "4h", 0, 0.3181, 0.5]], "relaxed_in": "r²SCAN", "starting_structure": "a calculated one from the Alexandria database"}, "values": {"mean_charges_e": null}, "ground_state": {"method": "r²SCAN", "program": "our DFT code", "energy_above_hull_meV_per_atom": 56, "magnetic_order": "ferrimagnetic"}, "notes_on_the_results": {"notes": ["A run for this analysis departs from the ground state's: a moment differs by 0.22 μB. So one of the two isn't converged, or they are in different states. For that reason its figures, which follow, don't count as the crystal's values.", "Bader charges, in e, as each element's mean: Sr +1.03, Mg −2.57 and Ga −2.84.", "The atoms' regions have mean volumes, in Å³, of: Sr 30.7, Mg 88.4 and Ga 68.1.", "The remaining notes are on the crystal's structure and ground state.", "DFT often gives a metal weak moments that the real one lacks, so this one's may not be real."]}, "run_times": {"this_property": ["Our DFT code, r²SCAN single point with Bader charges, 2 runs (11 atoms, 192 k-points, spin-polarised): 2.0 to 3.6 min each on 16 vCPUs."]}}